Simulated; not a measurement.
{"formula": "Ca2TiRuO6", "space_group": "P2_1/c", "property": "magnetic ground state among collinear orders", "method": {"name": "r²SCAN", "program": "dft", "known_error": "On oxides and halides that come out as metals without a U in our tests, it told rightly whether a magnet has a net moment or is an antiferromagnet in 25 of 44, and gave moments to 32 of 38 that have no magnetic order. Its competing phases and elements may have used any of our builds. Put on one zero, their energies agreed within 0.13 meV per atom in nine of ten, but about one magnetic run in fifty ended in another state."}, "notes": ["The moments are spins alone, and a site's is that within a sphere whose radius is about 0.4 of its atom's shortest bond. That holds only a third to three quarters of a 4d or 5d ion's spin.", "A label such as O1 counts that element's sites, in the structure's order.", "Without a U, r²SCAN can turn an insulating oxide or halide with moments into a metal.", "r²SCAN can give a metal moments that are too large, or that the real one lacks, and can choose the wrong order."], "caution": "Some of these results are doubtful; see the notes after them.", "values": {"magnetic_order": "ferromagnetic", "kind_of_order_is_decided_in_this_method": true, "net_moment_μB_per_formula_unit": 2.0, "magnetisation_T": 0.21, "site_moments_μB": {"Ti": -0.06, "Ru": 1.13, "O1": 0.09, "O2": 0.09, "O3": 0.1}, "spin_polarisation_at_fermi_level_percent": -100, "whole_band_gap_of_the_insulating_spin_eV": 1.88, "list_of_orders": [{"order": "parallel spins", "energy_meV_per_magnetic_atom": 0}, {"order": "spins opposed in none of the Ru–Ru pairs at 5.37 Å, 1/4 at 5.41 Å and half at 5.47 Å", "energy_meV_per_magnetic_atom": 32}, {"order": "spins opposed in none of the Ru–Ru pairs at 5.37 Å, half at 5.41 Å and none at 5.47 Å", "energy_meV_per_magnetic_atom": 43}, {"order": "spins opposed in all of the Ru–Ru pairs at 5.37 Å, half at 5.41 Å and none at 5.47 Å", "energy_meV_per_magnetic_atom": 56}]}, "structure": {"cell": {"a": 5.37, "b": 5.474, "c": 9.335, "beta": 125}, "sites": [["Ca", "4e", 0.2607, 0.048, 0.7505], ["Ti", "2a", 0, 0, 0], ["Ru", "2d", 0.5, 0, 0.5], ["O", "4e", 0.1682, 0.0189, 0.2482], ["O", "4e", 0.2454, 0.7095, 0.0419], ["O", "4e", 0.3348, 0.206, 0.0416]], "relaxed_in": "r²SCAN", "starting_structure": "a calculated one from the Materials Project"}, "ground_state": {"method": "r²SCAN", "program": "dft", "energy_above_hull_meV_per_atom": 5}, "notes_on_the_results": {"notes": ["By their coarse meshes of k-points, the list's energies can be several meV off.", "The polarisation is averaged over about 0.1 eV, and is negative since it favours the minority spin.", "This is the lowest state found from ten collinear starts. The list's distances and energies, per Ru, are from rougher runs with fewer k-points, on the structure relaxed from parallel spins. With the two compared states relaxed and with the full k-points, the best other state (spins opposed in all of the pairs at 5.37 Å, half at 5.41 Å and all at 5.47 Å) lies 18.8 meV per Ru higher. The gap depends on the magnetic order: on the k-points of the final runs in r²SCAN, an order with opposed spins at +18.8 meV per Ru has a gap of about 0.4 eV, where the given order has none. The list leaves out further states, from +56 up.", "It is a half-metal, with its gap in the majority spin.", "The ground state leaves out spin–orbit coupling, which is strong on Ru, and can change or remove the moments, and with them the order and any gap."]}}